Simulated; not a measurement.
{"formula": "KHgPdF6", "space_group": "C2", "property": "relaxed structure and formation energy", "method": {"name": "r²SCAN", "program": "dft", "known_error": "On oxides and halides in our tests, it missed measured formation enthalpies by 0.07 eV per atom and volumes by 1% on average. Its competing phases and elements may have used any of our builds. Put on one zero, their energies agreed within 0.13 meV per atom in nine of ten, but about one magnetic run in fifty ended in another state."}, "notes": ["The values with spin–orbit coupling rest on a further run, with no atom moved and the spins started along c. All the others leave it out.", "The hull is built from a list of measured and predicted phases of these elements, in the same method. Most of those were relaxed by a learned potential and then loosely by DFT, which in a few left the potential's cell as it was.", "In our tests the cohesive energies of 22 transition metals missed by 0.4 eV per atom on average, and a compound carries its elements' errors in proportion.", "A label such as F1 counts that element's sites, in the structure's order.", "The formation energy is relative to bcc K, solid Hg, fcc Pd (ferromagnetic in r²SCAN, unlike the real metal; the moments lower that metal by about 10 meV per Pd atom) and F₂ molecules.", "Our list of phases has no other structure of this formula, so none was compared.", "r²SCAN can choose the wrong magnetic order, or give one to a crystal that really has none."], "caution": "Some of these results are doubtful; see the notes after them.", "structure": {"cell": {"a": 6.085, "b": 9.732, "c": 5.4, "beta": 91.84}, "sites": [["K", "2a", 0, 0, 0], ["Hg", "2b", 0, 0.6773, 0.5], ["Pd", "2b", 0, 0.3311, 0.5], ["F", "4c", 0.1413, 0.4793, 0.6939], ["F", "4c", 0.1521, 0.1887, 0.6965], ["F", "4c", 0.2086, 0.8198, 0.7264]], "relaxed_in": "r²SCAN", "before_relaxation": {"source": "a calculated one from the Alexandria database", "space_group": "C2", "cell": {"a": 6.201, "b": 10.139, "c": 5.177, "beta": 90.93}, "sites": [["K", "2a", 0, 0, 0], ["Hg", "2b", 0, 0.6735, 0.5], ["Pd", "2b", 0, 0.3329, 0.5], ["F", "4c", 0.1344, 0.4798, 0.7039], ["F", "4c", 0.1484, 0.1929, 0.7059], ["F", "4c", 0.2004, 0.8203, 0.7271]]}}, "values": {"formation_energy_eV_per_atom": -1.873, "energy_above_hull_meV_per_atom": 68, "cohesive_energy_eV_per_atom": 3.06, "band_gap_eV": 1.32, "gap_is_direct": false, "least_direct_gap_eV": 1.33, "density_g_per_cm3": 4.78, "volume_Å3_per_atom": 17.75, "magnetic_order": "ferromagnetic", "kind_of_order_is_decided_in_this_method": false, "net_moment_μB_per_formula_unit": 1.0, "formation_energy_with_spin_orbit_eV_per_atom": -1.868, "band_gap_with_spin_orbit_eV": 1.31, "dimensions_of_bonding": 3, "is_polar": true, "nearest_neighbours_Å": {"Pd–F": 1.96, "Hg–F": 2.22, "K–F": 2.64}, "neighbours": {"K": "6 F (2 at 2.64, 2 at 2.65 and 2 at 2.70 Å) [KF₆ octahedron, angles 84 to 98°]", "Hg": "6 F (2 at 2.22, 2 at 2.34 and 2 at 2.40 Å) [HgF₆ octahedron, angles 69 to 103°]", "Pd": "6 F (4 at 1.96 and 2 at 2.19 Å)", "F1": "1 Pd at 1.96 Å, 1 Hg at 2.34 Å (Pd–F–Hg 103°) and 1 K at 2.70 Å", "F2": "1 Pd at 1.96 Å, 1 Hg at 2.40 Å and 1 K at 2.65 Å", "F3": "1 Pd at 2.19 Å, 1 Hg at 2.22 Å (Pd–F–Hg 101°) and 1 K at 2.64 Å"}, "shortest_distances_of_other_pairs_Å": {"Hg–Pd": 3.37}, "lowest_mixture_of_other_formulas": [{"formula": "K2PdF6", "space_group": "P-3m1", "share_of_atoms": 0.5, "formation_energy_eV_per_atom": -2.335, "structure_is_from": "the Materials Project"}, {"formula": "HgF2", "space_group": "Fm-3m", "share_of_atoms": 0.333, "formation_energy_eV_per_atom": -1.614, "structure_is_from": "the Materials Project"}, {"formula": "PdF2", "space_group": "Pa-3", "share_of_atoms": 0.167, "formation_energy_eV_per_atom": -1.412, "structure_is_from": "the Materials Project"}], "energy_above_that_mixture_meV_per_atom": 68}, "notes_on_the_results": {"notes": ["DFT reaches this structure both by itself and after a learned potential has taken the relaxation's first steps. No distortion of lower symmetry was looked for, except any that an order of spins or orbitals brings, so the crystal may be unstable against one.", "Another state ties with parallel spins, which are shown by convention.", "The lowest orders that were compared lie within 1 meV per magnetic atom of each other, so in this method the crystal would order only below about 10 K, if at all, unless other pairs of spins couple more strongly.", "Through its 6 F, Hg shares edges with 3 Pd. Through its 6 F, Pd shares edges with 3 Hg. That count leaves out K.", "The PdF₂ in the mixture lies 2 meV per atom below its usual form, which is in space group P4_2/mnm (COD 2310524).", "The magnetic order is undecided, since the lowest states are too close to rank with confidence.", "The band gap is indirect, from the zone-boundary point k = (0, 0, 0.5) to the zone-boundary point k = (0, 1, 0.5). Both edges of the gap belong to the majority spin. The least direct gap within one spin lies at the zone-boundary point k = (0, 1, 0.5). Here k is in the reciprocal axes of the conventional cell.", "Without a U, the gap in r²SCAN of a compound with moments on an open d shell can be several times too narrow."]}, "run_times": {"relaxation_and_ground_state": ["The learned potential PET-MAD, first guess at the structure, which DFT may not use (9 atoms): 13 s on 4 vCPUs (Intel Xeon).", "r²SCAN single point, 7 runs: from 12 s (9 atoms, 64 k-points, light settings) to 30 s (18 atoms, 32 k-points, spin-polarised, light settings) on 4 vCPUs (Intel Xeon), summing to 2.5 min.", "r²SCAN single point, 4 runs (spin-polarised): from 4 s (18 atoms, 32 k-points, light settings) to 17 s (9 atoms, 240 k-points) on 16 vCPUs, summing to 36 s.", "r²SCAN relaxation, 2 runs (9 atoms, spin-polarised): 15 s (48 k-points, 7 steps) and 23 s (64 k-points, 11 steps) on 16 vCPUs (Intel Xeon).", "r²SCAN single point with band energies, 2 runs (9 atoms, 240 k-points, spin-polarised): 16 s (bands at 18 k-points) and 30 s (bands at 127 k-points) on 16 vCPUs (Intel Xeon).", "r²SCAN single point with band energies (9 atoms, 48 k-points, bands at 16 k-points, spin-polarised): 30 s on 4 vCPUs (Intel Xeon).", "r²SCAN+SOC single point with band energies (9 atoms, 48 k-points, bands at 16 k-points): 25 s on 16 vCPUs (Intel Xeon).", "Together these used 52 vCPU-minutes."]}}